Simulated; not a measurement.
{"formula": "Tb2Ni2Sn", "space_group": "P4/mbm", "property": "plasma frequency and Fermi velocity", "method": {"name": "r²SCAN", "program": "Our DFT code and BoltzTraP2 26.3.1", "known_error": "In our tests on 28 metals, its plasma frequencies missed the measured ones by 13% in the median and were mostly too high, most of all in the magnets Fe and FeSn, at 1.7 and 2.6 times the measured."}, "notes": ["BoltzTraP2 interpolated the bands from 684 irreducible k-points. The sums over the Fermi surface are at 300 K, without spin–orbit coupling. The plasma frequency is Drude's, unscreened. All electrons are taken to have one mean free path λ, which isn't calculated. Correlations that make electrons heavier are left out.", "The remaining notes are on the crystal's structure and ground state.", "A real form can lie above another if it is made at high pressure or temperature. DFT can also misrank two forms, as r²SCAN puts rutile above anatase, and hcp Co above bcc.", "Tb is calculated as trivalent, with its 4f electrons held in the core, so their moment and levels are left out. Its PAW file is pslibrary's, regenerated with an added f projector that was set by agreement with VASP.", "The ground state's values with spin–orbit coupling are our DFT code's without it, plus the changes that VASP finds in r²SCAN, since our DFT code can't add it with our PAW files that hold 4f electrons in the core."], "caution": "The crystal's structure or ground state is in some doubt; see the notes after the results.", "structure": {"cell": {"a": 7.328, "c": 3.673}, "sites": [["Tb", "4g", 0.1758, 0.6758, 0], ["Ni", "4h", 0.381, 0.881, 0.5], ["Sn", "2b", 0, 0, 0.5]], "relaxed_in": "r²SCAN", "starting_structure": "a calculated one from the Materials Project"}, "values": {"plasma_frequency_eV": 3.97, "rms_fermi_velocity_1e5_m_per_s": 4.72, "resistivity_times_mean_free_path_1e-16_ohm_m2": 15.7, "lowest_plasma_frequency_eV": 3.27, "highest_plasma_frequency_eV": 5.09, "resistivity_times_mean_free_path_along_best_axis_1e-16_ohm_m2": 10.6, "resistivity_times_mean_free_path_along_worst_axis_1e-16_ohm_m2": 20.8}, "ground_state": {"method": "r²SCAN", "program": "our DFT code", "energy_above_hull_meV_per_atom": 21, "magnetic_order_without_4f_moments": "none"}, "notes_on_the_results": {"notes": ["The plasma frequency is 3.27 eV in the ab plane and 5.09 along c, with a root mean square of 3.97. On their own k-mesh, these sums have 0.54 states per eV and atom at the Fermi level.", "The resistivity times λ is 20.8 × 10⁻¹⁶ Ω m² in the ab plane and 10.6 along c, with a harmonic mean of 15.7.", "The remaining notes are on the crystal's structure and ground state.", "Another structure of this formula, one from the Materials Project in space group Immm, lies 8 meV per atom below the crystal."]}, "run_times": {"this_property": ["Our DFT code, r²SCAN single point with band energies (10 atoms, 216 k-points, bands at 54 k-points): 22 s on 4 vCPUs (AMD EPYC).", "Our DFT code, r²SCAN single point with band energies, 6 runs (10 atoms, 216 k-points): from 11 s (bands at 120 k-points) to 21 s (bands at 684 k-points) on 16 vCPUs (AMD EPYC), summing to 98 s.", "BoltzTraP2, band interpolation and Boltzmann transport, 4 runs (10 atoms, 10 bands): from 4 s (54 irreducible k-points) to 8 s (684 irreducible k-points) on 4 vCPUs (Intel Xeon), summing to 22 s.", "Together these used 29 vCPU-minutes."]}}